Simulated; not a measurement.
{"formula": "Ba3In4O9", "space_group": "R32", "property": "shifts of the vibrations at Γ with pressure", "method": {"name": "harmonic modes at Γ, from force constants by perturbation theory in r²SCAN, in cells with 2% less and more volume, with the shape and atoms relaxed", "program": "The DFT code, with our own scripts for the modes and their slopes", "known_error": "In our tests on 14 insulators without moments, half of 62 measured slopes, all under 10 cm⁻¹ per GPa, were met within 0.4, and nine in ten within 1.1."}, "notes": ["A Grüneisen parameter is −d ln ν/d ln V, and a slope is that times the frequency over the bulk modulus, both at zero pressure and 0 K.", "A line whose frequency is imaginary or zero is given no shift.", "In our tests, two codes' Grüneisen parameters differed by up to 0.15 for lines above 170 cm⁻¹, and mostly by up to 0.4 for those from 90 to 150, and none under 90 was compared. For a line near 90 cm⁻¹ that pressure softens fast, they were −5.9 and −4.4.", "Polar modes are taken at their transverse frequencies.", "A negative frequency is an imaginary one.", "Wavevectors q are in the reciprocal axes of the conventional cell.", "The remaining notes are on the crystal's structure and ground state.", "The gap of an oxide of Zn, Cd, In or tetravalent Sn in r²SCAN is often half the real one."], "caution": "Some of these results are doubtful; see the notes after them.", "structure": {"cell": {"a": 5.91, "c": 24.476}, "sites": [["Ba", "3a", 0, 0, 0], ["Ba", "6c", 0, 0, 0.4196], ["In", "6c", 0, 0, 0.1593], ["In", "6c", 0, 0, 0.2822], ["O", "9d", 0.4595, 0, 0], ["O", "18f", 0.0129, 0.5396, 0.4434]], "relaxed_in": "r²SCAN", "starting_structure": "a calculated one, made by putting other elements into a structure from the Materials Project or the Crystallography Open Database and relaxing it with the learned potential PET-OMat"}, "values": {"highest_mode_slope_cm-1_per_GPa": 9.8, "highest_mode_gruneisen_parameter": 1.75, "least_gruneisen_parameter_of_modes_from_50_cm-1": 0.7, "modes": [{"frequency_cm-1": -20, "symmetry": "A2", "allowed_in": "infrared", "gruneisen_parameter": null, "slope_cm-1_per_GPa": null, "kinetic_energy_and_motion": "O 70%, Ba 26%"}, {"frequency_cm-1": 59, "symmetry": "A2", "allowed_in": "infrared", "gruneisen_parameter": 4.2, "slope_cm-1_per_GPa": 2.0, "kinetic_energy_and_motion": "Ba 61%, O 35%"}, {"frequency_cm-1": 75, "symmetry": "E", "allowed_in": "Raman and infrared", "gruneisen_parameter": 3.3, "slope_cm-1_per_GPa": 2.0, "kinetic_energy_and_motion": "Ba 41%, O 33%, In 25%"}, {"frequency_cm-1": 82, "symmetry": "E", "allowed_in": "Raman and infrared", "gruneisen_parameter": 2.2, "slope_cm-1_per_GPa": 1.5, "kinetic_energy_and_motion": "Ba 84%"}, {"frequency_cm-1": 110, "symmetry": "E", "allowed_in": "Raman and infrared", "gruneisen_parameter": 2.4, "slope_cm-1_per_GPa": 2.1, "kinetic_energy_and_motion": "Ba 90%"}, {"frequency_cm-1": 115, "symmetry": "A1", "allowed_in": "Raman", "gruneisen_parameter": 1.4, "slope_cm-1_per_GPa": 1.3, "kinetic_energy_and_motion": "O 80%, Ba 16%"}, {"frequency_cm-1": 124, "symmetry": "A2", "allowed_in": "infrared", "gruneisen_parameter": 0.8, "slope_cm-1_per_GPa": 0.8, "kinetic_energy_and_motion": "Ba 69%, In 24%"}, {"frequency_cm-1": 127, "symmetry": "A1", "allowed_in": "Raman", "gruneisen_parameter": 1.4, "slope_cm-1_per_GPa": 1.4, "kinetic_energy_and_motion": "Ba 71%, In 15%"}, {"frequency_cm-1": 136, "symmetry": "E", "allowed_in": "Raman and infrared", "gruneisen_parameter": 3.5, "slope_cm-1_per_GPa": 3.9, "kinetic_energy_and_motion": "O 58%, In 31%"}, {"frequency_cm-1": 143, "symmetry": "E", "allowed_in": "Raman and infrared", "gruneisen_parameter": 2.0, "slope_cm-1_per_GPa": 2.4, "kinetic_energy_and_motion": "O 50%, Ba 27%, In 23%"}, {"frequency_cm-1": 150, "symmetry": "E", "allowed_in": "Raman and infrared", "gruneisen_parameter": 2.8, "slope_cm-1_per_GPa": 3.5, "kinetic_energy_and_motion": "In 56%, O 43%"}, {"frequency_cm-1": 161, "symmetry": "A1", "allowed_in": "Raman", "gruneisen_parameter": 1.5, "slope_cm-1_per_GPa": 2.0, "kinetic_energy_and_motion": "In 85%"}, {"frequency_cm-1": 184, "symmetry": "A1", "allowed_in": "Raman", "gruneisen_parameter": 0.87, "slope_cm-1_per_GPa": 1.3, "kinetic_energy_and_motion": "O 93%"}, {"frequency_cm-1": 188, "symmetry": "E", "allowed_in": "Raman and infrared", "gruneisen_parameter": 0.96, "slope_cm-1_per_GPa": 1.5, "kinetic_energy_and_motion": "In 77%, O 21%"}, {"frequency_cm-1": 225, "symmetry": "A2", "allowed_in": "infrared", "gruneisen_parameter": 1.21, "slope_cm-1_per_GPa": 2.3, "kinetic_energy_and_motion": "In 89%"}, {"frequency_cm-1": 227, "symmetry": "E", "allowed_in": "Raman and infrared", "gruneisen_parameter": 0.95, "slope_cm-1_per_GPa": 1.8, "kinetic_energy_and_motion": "In 66%, O 33%"}, {"frequency_cm-1": 239, "symmetry": "E", "allowed_in": "Raman and infrared", "gruneisen_parameter": 0.71, "slope_cm-1_per_GPa": 1.4, "kinetic_energy_and_motion": "O 67%, In 33%"}, {"frequency_cm-1": 239, "symmetry": "A1", "allowed_in": "Raman", "gruneisen_parameter": 1.37, "slope_cm-1_per_GPa": 2.7, "kinetic_energy_and_motion": "In 85%"}, {"frequency_cm-1": 266, "symmetry": "E", "allowed_in": "Raman and infrared", "gruneisen_parameter": 0.94, "slope_cm-1_per_GPa": 2.1, "kinetic_energy_and_motion": "O 86%"}, {"frequency_cm-1": 288, "symmetry": "A2", "allowed_in": "infrared", "gruneisen_parameter": 1.46, "slope_cm-1_per_GPa": 3.5, "kinetic_energy_and_motion": "O 80%, In 19%; stretches In–O"}, {"frequency_cm-1": 302, "symmetry": "E", "allowed_in": "Raman and infrared", "gruneisen_parameter": 0.96, "slope_cm-1_per_GPa": 2.4, "kinetic_energy_and_motion": "O 97%"}, {"frequency_cm-1": 315, "symmetry": "E", "allowed_in": "Raman and infrared", "gruneisen_parameter": 1.17, "slope_cm-1_per_GPa": 3.1, "kinetic_energy_and_motion": "O 100%"}, {"frequency_cm-1": 413, "symmetry": "A2", "allowed_in": "infrared", "gruneisen_parameter": 0.7, "slope_cm-1_per_GPa": 2.4, "kinetic_energy_and_motion": "O 89%"}, {"frequency_cm-1": 435, "symmetry": "A1", "allowed_in": "Raman", "gruneisen_parameter": 1.02, "slope_cm-1_per_GPa": 3.7, "kinetic_energy_and_motion": "O 98%; stretches In–O"}, {"frequency_cm-1": 442, "symmetry": "E", "allowed_in": "Raman and infrared", "gruneisen_parameter": 2.46, "slope_cm-1_per_GPa": 9.0, "kinetic_energy_and_motion": "O 97%; stretches In–O"}, {"frequency_cm-1": 502, "symmetry": "E", "allowed_in": "Raman and infrared", "gruneisen_parameter": 1.81, "slope_cm-1_per_GPa": 7.5, "kinetic_energy_and_motion": "O 98%; stretches In–O"}, {"frequency_cm-1": 536, "symmetry": "E", "allowed_in": "Raman and infrared", "gruneisen_parameter": 2.48, "slope_cm-1_per_GPa": 11.0, "kinetic_energy_and_motion": "O 96%; stretches In–O"}, {"frequency_cm-1": 593, "symmetry": "A2", "allowed_in": "infrared", "gruneisen_parameter": 1.68, "slope_cm-1_per_GPa": 8.3, "kinetic_energy_and_motion": "O 97%; stretches In–O"}, {"frequency_cm-1": 628, "symmetry": "A1", "allowed_in": "Raman", "gruneisen_parameter": 1.46, "slope_cm-1_per_GPa": 7.6, "kinetic_energy_and_motion": "O 97%; stretches In–O"}, {"frequency_cm-1": 674, "symmetry": "A2", "allowed_in": "infrared", "gruneisen_parameter": 1.75, "slope_cm-1_per_GPa": 9.8, "kinetic_energy_and_motion": "O 98%; stretches In–O"}], "bulk_modulus_GPa": 121, "percent_change_of_axes_for_1_percent_of_volume": {"a": 0.34, "c": 0.33}}, "ground_state": {"method": "r²SCAN", "program": "dft", "energy_above_hull_meV_per_atom": 18, "magnetic_order": "none"}, "notes_on_the_results": {"notes": ["The lowest frequency is too near zero to tell whether the crystal would distort, since for such a vibration a real one under 57 cm⁻¹ can't be told from an imaginary one.", "Its harmonic spectrum, by frozen waves, has a mode of 35i cm⁻¹ at q = (0, 0, 3/2), so the crystal may distort at 0 K, and all of this is for the undistorted structure."]}, "run_times": {"this_property": ["r²SCAN relaxation in a fixed cell, 5 runs (16 atoms, 196 k-points): from 12 s (3 steps) to 22 s (5 steps) on 16 vCPUs (AMD EPYC), summing to 77 s.", "r²SCAN DFPT Γ-point phonons with their ground state, 3 runs (16 atoms, 108 k-points): 75 to 89 s each on 16 vCPUs (Intel Xeon), summing to 4.1 min.", "Together these used 86 vCPU-minutes."]}}